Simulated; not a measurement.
{"formula": "Cs3Tl2I2Br5", "space_group": "I4/mmm", "property": "orbital make-up of the electronic states", "method": {"name": "r²SCAN+rVV10, with Löwdin's projections of the states", "program": "our DFT code", "known_error": "In our tests on 61 crystals, our DFT code and VASP agreed within 0.05 eV on a centre and 1 point on a share nine times in ten, but another choice of orbitals often changes a share by 10 to 60% of itself, and typically moves a centre by 0.1 eV, or by 0.3 for an early metal's d and 0.7 for a metal's p."}, "notes": ["Our DFT code projects the states on free atoms' orbitals, made orthogonal by Löwdin's method, and our own script averages over energy, so counts and shares are approximate.", "A shell's centre is the mean energy of the middle 80% of its filled states, over all its element's atoms, and its marks are the means around their 10% and 90% points. Its count includes its share of the bonds, so a formally empty shell has one too.", "Energies are from the Fermi level, and states are counted down to −17 eV. A shell may have gaps between its marks, so its centre is a mean and needn't be a level. Weight in a distant band can pull a mark far out, and the centre too.", "Densities of states are of both spins, and are converged to about 5%, except beside narrow peaks and in dips. Those at the Fermi level are averaged over about 0.1 eV, so beside a steep edge they take in its tail.", "The empty d shell of Cs isn't projected on, though those of Ca, Sr and Ba are. So the other atoms' figures take in part of that weight, and can read up to about a fifth higher than they would beside one of those three.", "The rest of the states lies in shells that aren't named, such as most elements' outer s, or in no orbital, as between the atoms. Most metals' empty p shells aren't projected on, so their neighbours' counts and shares take in part of that weight.", "These states are calculated without spin–orbit coupling, which would split Br 4p, Cs 5p, I 5p and Tl 6p."], "caution": "The crystal's structure or ground state is in some doubt; see the notes after the results.", "structure": {"cell": {"a": 5.738, "c": 30.126}, "sites": [["Cs", "2a", 0, 0, 0], ["Cs", "4e", 0, 0, 0.1736], ["Tl", "4e", 0, 0, 0.4031], ["I", "4e", 0, 0, 0.3004], ["Br", "2b", 0, 0, 0.5], ["Br", "8g", 0, 0.5, 0.092]], "relaxed_in": "r²SCAN+rVV10", "starting_structure": "a calculated one from the Alexandria database"}, "values": {"filled_shells": {"Cs 5p": {"electrons_per_atom": 6.0, "centre_eV": -8.18, "lower_mark_eV": -8.2, "upper_mark_eV": -8.1}, "Tl 6s": {"electrons_per_atom": 1.5, "centre_eV": -5.29, "lower_mark_eV": -8.5, "upper_mark_eV": -0.5}, "Tl 6p": {"electrons_per_atom": 1.3, "centre_eV": null, "lower_mark_eV": null, "upper_mark_eV": -2.2}, "I 5p": {"electrons_per_atom": 5.5, "centre_eV": -1.73, "lower_mark_eV": -2.7, "upper_mark_eV": -1.3}, "Br 4p": {"electrons_per_atom": 5.4, "centre_eV": -2.64, "lower_mark_eV": -4.5, "upper_mark_eV": -1.8}}, "states_at_the_fermi_level_per_eV_per_atom": 0.22, "mean_states_per_eV_per_atom_in_ranges_from_the_fermi_level": {"−1.5 to 0 eV": 0.22, "−0.3 to 0 eV": 0.2, "0 to 0.3 eV": 0.19, "0 to 1.5 eV": 0.11}, "shares_at_the_fermi_level_percent": {"Br 4p": 38, "Tl 6s": 35, "I 5p": 18, "Tl 6p": 5, "the rest": 4}, "states_at_the_fermi_level_per_eV_per_atom_of_its_element": {"Tl 6s": 0.46, "Tl 6p": 0.059, "I 5p": 0.23, "Br 4p": 0.2}}, "ground_state": {"method": "r²SCAN+rVV10", "program": "our DFT code", "energy_above_hull_meV_per_atom": 27, "magnetic_order": "none"}, "notes_on_the_results": {"notes": ["Part of Tl 6p lies far down, among the s bands, which pull its lower mark down to −15.2 eV, and can pull its centre too, which comes out at −6.27 eV, so neither is given as a value.", "Within 1.5 eV of the Fermi level the density of states, per eV and atom and averaged over about 0.1 eV, is highest (1.46) at the lower end of that range. Within 1.5 eV of the Fermi level it is lowest (0.005) at the upper end of that range.", "The remaining notes are on the crystal's structure and ground state.", "In our runs, under 1% of the halogen-rich crystals that began from a measured structure were metals without moments. So the real crystal may distort, split its valences or take moments, and have a gap, though HSE06 seldom opened one in such a metal's own structure."]}, "run_times": {"this_property": ["Our DFT code, r²SCAN+rVV10 single point with density of states (12 atoms, 7×7×7 k-mesh, 12×12×12 k-mesh for the density of states): 83 s on 16 vCPUs (Intel Xeon)."]}}